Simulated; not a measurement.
{"formula": "NiPt3", "space_group": "R-3m", "property": "optical response and colour of a metal", "method": {"name": "r²SCAN", "program": "dft", "known_error": "In our tests on 21 metals, its reflectance near 633 nm missed the measured one by 4 percentage points in the median, but by 19 to 28 in copper, TiN and AuAl₂, and in an earlier test by 38 in VN."}, "notes": ["The spectrum is that of independent particles, without local fields or spin–orbit coupling. The free electrons' damping isn't calculated, but taken as 0.1 eV. The transitions between bands are smeared by 0.1 eV, and their lifetimes, which would smooth peaks and dips, are left out.", "A reflectance is a flat surface's at normal incidence, and the colour is that of its mirror reflection in daylight. They and ε are means over polarisations. The film is free-standing and has that mean ε, and the sunlight is AM1.5G. The sphere is far smaller than the wavelength, and a value for a range is a mean over photon energy.", "These are the figures of the magnetic order that is given, and can change much with that order. The plasma energy and colour can be far off if the moments are false.", "The lowest plasmon is taken as the first energy at which ε₁ rises through zero with an ε₂ under 2, or under 5 if that zero is sharp.", "The remaining notes are on the crystal's structure and ground state.", "r²SCAN can give a metal moments that are too large, or that the real one lacks, and can choose the wrong order."], "caution": "The crystal's structure or ground state is in some doubt; see the notes after the results.", "structure": {"cell": {"a": 2.737, "c": 26.672}, "sites": [["Ni", "3a", 0, 0, 0], ["Pt", "3b", 0, 0, 0.5], ["Pt", "6c", 0, 0, 0.2565]], "relaxed_in": "r²SCAN", "starting_structure": "a calculated one from the Alexandria database"}, "values": {"unscreened_plasma_energy_of_free_electrons_eV": 7.15, "least_unscreened_plasma_energy_over_polarisations_eV": 4.45, "polarisation_of_plasmon_and_onset": "across c", "lowest_plasmon_eV": null, "interband_onset_eV": null, "reflectance_percent": {"450 nm": 67, "550 nm": 69, "633 nm": 72, "650 nm": 73}, "permittivity_at_633_nm": {"ε1": -17, "ε2": 22}, "interband_ε2": {"0.5 eV": 101, "0.75 eV": 76, "1 eV": 61, "1.25 eV": 39, "1.5 eV": 27, "2 eV": 21, "3 eV": 12, "5 eV": 4.9}, "plasmonic_quality_−ε1/ε2_at_633_nm": 0.75, "colour_CIELAB": {"L*": 87, "a*": 1, "b*": 2, "C*": 3}, "sunlight_absorbed_by_an_opaque_piece_percent": 24, "daylight_through_a_10_nm_film_percent": 19, "width_of_hyperbolic_range_eV": 0.0, "absorption_of_a_small_sphere_in_water_um2_per_um3": {"400 to 700 nm": 13, "700 to 1350 nm": 2.4}, "mean_interband_ε2_from_800_to_2500_nm": 59}, "ground_state": {"method": "r²SCAN", "program": "dft", "energy_above_hull_meV_per_atom": 3, "magnetic_order": "ferromagnetic", "kind_of_order_is_decided_in_this_method": false}, "notes_on_the_results": {"notes": ["The free electrons' plasma energy is 7.15 eV (8.2 across c and 4.4 along c). The plasmon is given for light polarised across c, where the crystal conducts best. That polarisation's ε₁ first rises through zero at 6.14 eV, but with an ε₂ of 3.7 that is too damped to count as a plasmon. With such a loss a zero counts only if its width is under a fifth of its energy, and this one's width is 3.56 eV. That polarisation has no plasmon up to 24 eV.", "For light polarised across c, the ε₂ of the transitions between bands is already over 1 at 0.3 eV, the lowest energy that is looked at, so no onset is given.", "At 633 nm, depending on the polarisation, it reflects 73% across c and 69% along c, a contrast of 5 points by the unrounded values.", "The absorption of a small sphere of it in water has no strong, clear peak between 0.5 and 5 eV, but rises to 105 μm² per μm³ by 5 eV. The sphere's plasmon needs ε₁ near −3.5 and a small ε₂.", "From 0.35 eV to 0.55 eV, ε₁ is negative for one polarisation and positive for another. But to count as hyperbolic it has to be larger in size than ε₂ in both, and no such range is 0.05 eV wide. Within that stretch it comes nearest at 0.41 eV, where ε is −346 + 164i across c and 43 + 148i along c.", "The remaining notes are on the crystal's structure and ground state.", "The magnetic order is undecided, since the lowest states are too close to rank with confidence."]}, "run_times": {"this_property": ["r²SCAN single point with independent-particle optics (4 atoms, 3,456 k-points, 39 empty bands, spin-polarised): 43 min on 4 vCPUs (AMD EPYC)."]}}